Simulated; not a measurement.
{"formula": "LiNbO3", "space_group": "R3c", "property": "the elastic constants, and the bulk, shear and Young's moduli, in a hybrid", "method": {"name": "small strains in a hybrid, starting from the crystal as relaxed in r²SCANh", "program": "dft", "run_in": "r²SCANh", "as_run": ["The DFT code strained the relaxed crystal in r²SCANh. Its stresses are corrected for a coarse k-mesh by runs of r²SCAN."], "in_general": "The crystal is strained slightly along each independent direction, in the hybrid that relaxed it and its own magnetic order. Each cell's atoms are relaxed on a coarse k-mesh, and r²SCAN's change of stress on a fine one corrects for that, except in a magnetic or correlated insulator, or where a strain nearly closes r²SCAN's gap. The moduli are Hill's means at 0 K. The DFT code relaxes the crystal and each strained cell's atoms, and gives the stresses. Our own scripts combine them and fit the constants."}, "notes": ["The DFT code strained the relaxed crystal in r²SCANh. Its stresses are corrected for a coarse k-mesh by runs of r²SCAN."], "values": {"bulk_modulus_in_GPa": 120, "shear_modulus_in_GPa": 69, "Young's_modulus_in_GPa": 174}, "structure": {"cell": {"a": 5.124, "c": 13.841}, "sites": [["Li", "6a", 0, 0, 0], ["Nb", "6a", 0, 0, 0.2182], ["O", "18b", 0.0455, 0.3436, 0.2813]], "relaxed_in": "r²SCANh", "starting_structure": "a measured one from the Crystallography Open Database"}, "notes_on_the_results": {"notes": ["Elastic constants in GPa (atoms relaxed under strains of about 1%, x along a and y in the plane of a and b): C₁₁ = 212, C₁₂ = 63.0, C₁₃ = 70.4, C₃₃ = 248, C₄₄ = 60.9, C₁₄ = 11.4.", "A polycrystal, by Hill's mean: bulk modulus 120 GPa, shear modulus 69.2 GPa, Young's modulus 174 GPa, Poisson's ratio 0.26.", "Held at the hybrid's lattice and not its own, and with its atoms relaxed, r²SCAN gives a bulk modulus of 122 GPa and a shear modulus of 69.3 GPa."]}, "run_times": {"this_calculation": ["r²SCAN relaxation in a fixed cell for the elastic constants (10 atoms, 6×6×6 k-mesh, 6 steps): 29 s on 4 vCPUs (AMD EPYC).", "r²SCAN relaxation in a fixed cell for the elastic constants, 4 runs (10 atoms, 6×6×6 k-mesh): from 36 s to 83 s (both of those: 9 steps) on 16 vCPUs, summing to 3.3 min.", "r²SCANh relaxation in a fixed cell for the elastic constants, 4 runs (10 atoms, 3×3×3 k-mesh, 6 steps): 39 to 91 s each on 16 vCPUs, summing to 4.6 min.", "r²SCAN single point for the elastic constants, 8 runs (10 atoms): from 7 s (3×3×3 k-mesh) to 17 s (6×6×6 k-mesh) on 4 vCPUs (AMD EPYC), summing to 96 s.", "Together these used 2.2 vCPU-hours."]}}